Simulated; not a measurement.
{"formula": "BaCrSe2F", "space_group": "P2_1/m", "property": "magnetic ground state among collinear orders", "method": {"name": "r²SCAN", "program": "dft", "known_error": "On insulators without a U in our tests, it told rightly whether a magnet has a net moment or is an antiferromagnet in 124 of 135, missed measured ordered moments by 0.4 μB on average, and gave an order to 9 of 22 that really have none. Its competing phases and elements may have used any of our builds. Put on one zero, their energies agreed within 0.13 meV per atom in nine of ten, but about one magnetic run in fifty ended in another state."}, "notes": ["The moments are spins alone, and a site's is that within a sphere whose radius is about 0.4 of its atom's shortest bond.", "A label such as Se1 counts that element's sites, in the structure's order."], "caution": "Some of these results are doubtful; see the notes after them.", "values": {"magnetic_order": "ferromagnetic", "kind_of_order_is_decided_in_this_method": false, "net_moment_μB_per_formula_unit": 3.0, "magnetisation_T": 0.3, "site_moments_μB": {"Cr": 2.56, "Se1": -0.07, "Se2": -0.11}, "list_of_orders": [{"order": "spins opposed in none of the Cr–Cr pairs at 3.71 Å, all at 6.46 Å and all at 6.57 Å", "energy_meV_per_magnetic_atom": 0.0}, {"order": "parallel spins", "energy_meV_per_magnetic_atom": 0}, {"order": "spins opposed in none of the Cr–Cr pairs at 3.71 Å, none at 6.46 Å and all at 6.57 Å", "energy_meV_per_magnetic_atom": 0.1}, {"order": "spins opposed in none of the Cr–Cr pairs at 3.71 Å, all at 6.46 Å and none at 6.57 Å", "energy_meV_per_magnetic_atom": 0.5}, {"order": "spins opposed in all of the Cr–Cr pairs at 3.71 Å, none at 6.46 Å and all at 6.57 Å", "energy_meV_per_magnetic_atom": 27}]}, "structure": {"cell": {"a": 7.198, "b": 3.954, "c": 8.444, "beta": 106.55}, "sites": [["Ba", "2e", 0.1856, 0.25, 0.3118], ["Cr", "2e", 0.3298, 0.25, 0.8355], ["Se", "2e", 0.6629, 0.25, 0.3621], ["Se", "2e", 0.6896, 0.25, 0.9678], ["F", "2e", 0.0448, 0.25, 0.7544]], "relaxed_in": "r²SCAN", "starting_structure": "a calculated one from the Alexandria database"}, "ground_state": {"method": "r²SCAN", "program": "dft", "energy_above_hull_meV_per_atom": 31}, "notes_on_the_results": {"notes": ["By their coarse meshes of k-points, the list's energies can be several meV off.", "The magnetic order is undecided, since the lowest states are too close to rank with confidence. One of them has opposed spins and no net moment, and the values are for another.", "This is the lowest state found from 12 collinear starts. The list's distances and energies, per Cr, are from rougher runs with fewer k-points, on the structure relaxed from parallel spins. With the full k-points, and relaxed only where that promised a gain, the best other state lies within 0.1 meV per Cr of it. The gap depends on the order: in r²SCAN and on the same k-points, another state, with opposed spins and no net moment, has a gap that is 0.06 eV wider. In the rougher runs, an opposed order at +0.5 meV per Cr has a gap in r²SCAN that is 0.26 eV wider than parallel spins'. The list leaves out further states, from +13.7 up.", "Without a U, the gap in r²SCAN of a compound with moments on an open d shell can be several times too narrow."]}}